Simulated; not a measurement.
{"material": "amorphous SiO₂/largely crystalline HfO₂ with an oxide layer of 50% Ho and 50% W", "family": "dipole layers between amorphous silica and largely crystalline hafnia", "design": {"dopant": "W", "codopant": "Ho", "share": 50}, "added_cations_1e14_per_cm2": {"Ho": 3.63, "W": 3.63}, "method": "Learned potentials made this structure. NEP89 quenched the two films, and PET-MAD relaxed them, and then, with every mass set to 25 u, melted the middle of the stack at 5000 K, held it at 3200 K for 4.5 ps, cooled it to 1400 K in 9 ps and then to 100 K, and relaxed it. r²SCAN in our DFT code at 500 eV (PAW, Γ point, dipole correction) then relaxed it for up to 12 steps, towards 0.12 eV/Å. Atoms tagged 0 stayed where the potentials put them, and those tagged 2 moved as one body. The undoped stacks' and crystalline oxides' values were calculated beforehand in our DFT code, with the same PAW files. A threshold shift is the vacuum step of a blank, which is the same stack with a layer of HfO₂, less this stack's. The learned potential is poor for open 4f shells, so it melted Y in place of Ho, and only the DFT relaxation tells the two apart. There Ho is trivalent, with its 4f electrons held in the core, so their levels are left out of the gap.", "check_against_measurements": "This method missed its check: for six elements, differences between mean shifts were 0.32 V off, where 0.25 was allowed and predicting no change gives 0.44. That supports a large change's direction, and not its size. The other quantities are unchecked. No measured shift was compared for Ho. No measured shift was compared for W.", "limits": "There is no silicon channel, gate metal or fixed charge, and the layer was put at the interface by hand. The potentials have no explicit long-range electrostatics. PET-MAD's energies favour large dipoles more than r²SCAN's do, so it probably exaggerates differences between layers. The slab's free faces can set its gap. The melt's height is fixed by an assumed volume for each oxide, which the added thickness mostly repeats.", "note": "This is one small glass. Its step scatters from glass to glass by 0.6 to 1.2 V, depending on the layer, so only the mean of many is a prediction. A state's shares are as our DFT code divides it among the atoms, and another division would give other shares.", "caution": "Some of these results are doubtful; see the notes after them.", "zero_of_the_shifts": "The blank only adds HfO₂ to HfO₂, which should shift nothing, yet its vacuum step lies 0.26 ± 0.05 V from that of the stack with no layer, for an unknown cause. So the zero of these shifts is unsure by about that much, and those from the blank were mostly more negative than the measured ones. This layer's mean shift is negative from the blank and positive from the stack with no layer, so the calculation doesn't show which way it moves a threshold.", "threshold_shift_of_all_cells_V": {"mean": -0.226, "standard_error": 0.082, "cells": 126, "mean_from_the_stack_with_no_layer": 0.037}, "r2SCAN": {"vacuum_step_hafnia_less_silica_eV": -3.872, "slab_gap_eV": 1.119, "highest_filled_state_shares": {"O": 0.95, "Si": 0.05, "Hf": 0.0, "W": 0.0, "Ho": 0.0}, "lowest_empty_state_shares": {"O": 0.38, "Si": 0.0, "Hf": 0.03, "W": 0.56, "Ho": 0.02}, "threshold_shift_V": 2.534, "largest_force_left_eV_per_angstrom": 0.1, "dopants": {"Ho": {"effective_coordination_number": 5.08, "oxygen_bond_angstrom": 2.218, "share_of_its_oxygens_on_Si": 0.14, "share_of_its_oxygens_on_Hf": 0.57}, "W": {"effective_coordination_number": 4.34, "oxygen_bond_angstrom": 1.832, "share_of_its_oxygens_on_Si": 0.22, "share_of_its_oxygens_on_Hf": 0.33}}, "Si_O_Si_bridges": 44, "oxygens_on_one_Si": 9, "O_O_bonds": 0}, "structure_from_the_learned_potentials": {"cell_angstrom": [10.5, 10.5, 30.0], "elements": "O Si O O O O Si O O O Si O O O Si O O Si O Si O Si O O O Si O Si Si O Si Si O O O O Si O O O O O Si O O O O O Si Si Si Si O O O O O O O O Si O O Si Si Si O O Si O Si O Hf O O O Hf Hf Hf O O O Hf Hf O O O Hf Hf O O Hf O O O O Hf O O Hf Hf Hf O O O O O O Hf O Hf O O O O O Hf O Hf Hf O Hf O Hf O O O O O O Hf O Hf O O O O O Hf Hf O O O O W Ho W W O O O O W Ho O O O O O O O O Ho O O O Ho O O O", "tags": "10101111011001011011101010001011110111000010000100101010010000010110110022222221112212211212111112211222112221112121212121212121221122121211121111111111111111111111111111", "positions_angstrom": [[0.383, 2.284, 17.304], [9.276, 6.598, 8.746], [2.135, 10.492, 10.814], [2.996, 5.014, 5.028], [5.938, 1.846, 10.709], [1.528, 6.65, 12.491], [5.333, 4.177, 16.65], [7.024, 1.483, 13.52], [1.563, 6.036, 6.76], [7.269, 5.125, 11.851], [8.502, 1.206, 12.774], [9.256, 2.443, 7.313], [2.486, 1.594, 8.753], [2.679, 1.973, 16.476], [8.118, 1.306, 7.202], [8.369, 1.172, 11.167], [6.341, 3.726, 15.422], [5.619, 5.34, 8.3], [4.32, 9.183, 11.323], [3.076, 9.242, 10.325], [9.11, 10.377, 13.388], [3.418, 9.474, 7.283], [3.46, 2.459, 10.931], [8.483, 7.932, 8.227], [6.24, 9.6, 12.859], [4.455, 5.193, 5.731], [5.246, 6.572, 5.369], [1.819, 4.564, 6.096], [5.892, 8.843, 11.44], [4.248, 5.209, 7.389], [2.28, 1.55, 10.341], [0.646, 3.863, 10.222], [3.776, 4.473, 16.32], [0.98, 2.39, 10.818], [0.328, 7.123, 8.692], [5.195, 4.018, 12.158], [5.718, 0.458, 13.569], [1.736, 5.062, 10.498], [0.644, 3.569, 8.6], [4.739, 2.2, 7.446], [10.146, 8.079, 6.318], [4.772, 8.794, 6.707], [8.81, 5.402, 11.511], [6.522, 4.073, 7.78], [7.016, 1.912, 6.168], [3.622, 9.763, 8.885], [6.17, 6.789, 7.827], [6.696, 9.769, 10.318], [5.922, 2.996, 6.689], [5.887, 7.631, 6.454], [7.08, 0.859, 10.17], [8.675, 8.676, 6.802], [9.644, 5.781, 12.882], [8.685, 10.321, 6.85], [5.378, 0.111, 15.074], [0.257, 4.085, 5.993], [2.465, 3.141, 6.617], [8.858, 6.485, 10.29], [2.119, 8.528, 7.136], [7.323, 1.287, 8.617], [10.026, 3.853, 7.446], [3.101, 0.407, 6.55], [5.366, 3.873, 5.429], [5.624, 5.564, 11.458], [0.922, 7.451, 7.198], [4.852, 2.527, 11.706], [3.984, 6.073, 11.711], [9.201, 5.213, 7.847], [2.499, 6.344, 11.199], [5.489, 5.241, 9.852], [3.167, 1.871, 7.298], [7.318, 8.254, 5.964], [9.734, 2.438, 23.442], [8.38, 9.442, 24.902], [3.129, 5.938, 24.912], [8.379, 5.937, 24.904], [9.747, 5.937, 23.435], [7.078, 4.185, 24.541], [9.747, 9.439, 23.433], [1.411, 5.856, 17.261], [6.631, 0.991, 19.856], [6.701, 3.888, 19.874], [1.832, 7.687, 24.542], [7.084, 7.688, 24.534], [7.04, 6.021, 21.082], [8.321, 0.702, 22.952], [5.93, 2.44, 24.97], [0.22, 2.424, 19.409], [8.28, 7.632, 20.783], [3.071, 4.18, 22.961], [4.258, 5.954, 21.32], [1.825, 0.69, 24.549], [9.225, 2.43, 21.247], [4.205, 9.502, 21.278], [5.827, 9.417, 17.69], [9.554, 7.792, 19.237], [5.497, 9.553, 19.723], [0.677, 2.438, 24.972], [5.6, 4.185, 23.157], [5.316, 2.506, 19.542], [2.765, 4.179, 20.79], [4.495, 5.938, 23.44], [0.351, 4.185, 23.159], [5.939, 5.943, 24.962], [9.512, 0.661, 19.358], [7.043, 9.27, 20.922], [3.084, 7.69, 22.958], [5.599, 0.692, 23.157], [4.483, 2.439, 23.449], [4.603, 1.425, 12.92], [2.758, 0.698, 20.797], [4.203, 0.661, 19.218], [5.94, 9.436, 24.964], [0.628, 0.472, 15.133], [5.61, 7.69, 23.146], [4.429, 7.673, 19.372], [7.078, 0.691, 24.541], [4.184, 2.409, 21.253], [4.494, 9.44, 23.442], [0.292, 9.435, 19.449], [3.121, 2.441, 24.93], [2.874, 7.702, 20.773], [8.322, 4.179, 22.953], [8.365, 4.336, 20.878], [0.688, 5.941, 24.966], [1.952, 7.261, 14.889], [3.128, 9.441, 24.914], [1.791, 5.945, 20.799], [0.351, 0.692, 23.158], [3.07, 0.702, 22.963], [5.568, 5.819, 19.742], [6.903, 7.377, 18.944], [1.826, 4.185, 24.548], [8.371, 2.44, 24.921], [1.7, 9.462, 21.015], [0.362, 7.689, 23.149], [7.514, 7.976, 16.071], [8.334, 7.69, 22.948], [8.282, 0.544, 20.882], [1.846, 4.004, 16.674], [9.538, 9.4, 21.272], [0.687, 9.435, 24.965], [1.583, 2.427, 21.01], [5.372, 2.747, 17.523], [8.033, 2.834, 15.117], [9.266, 9.542, 15.28], [0.603, 6.333, 14.05], [6.219, 7.648, 17.165], [8.198, 1.316, 15.986], [4.212, 4.292, 19.392], [9.551, 4.135, 19.284], [0.091, 9.765, 17.338], [1.259, 0.669, 16.735], [4.487, 0.727, 16.783], [1.677, 3.862, 18.913], [9.019, 3.924, 15.985], [2.699, 9.927, 16.83], [2.432, 7.741, 10.318], [9.084, 2.589, 13.555], [6.148, 7.264, 11.468], [9.55, 5.978, 21.277], [0.984, 4.737, 14.904], [2.58, 7.662, 16.846], [1.533, 0.693, 19.075], [9.956, 7.522, 14.815], [1.725, 7.949, 19.012], [0.371, 5.968, 19.13], [5.933, 5.523, 17.499], [9.679, 4.178, 10.835], [4.713, 7.48, 16.25]]}, "structure_after_r2SCAN": {"cell_angstrom": [10.5, 10.5, 30.0], "elements": "O Si O O O O Si O O O Si O O O Si O O Si O Si O Si O O O Si O Si Si O Si Si O O O O Si O O O O O Si O O O O O Si Si Si Si O O O O O O O O Si O O Si Si Si O O Si O Si O Hf O O O Hf Hf Hf O O O Hf Hf O O O Hf Hf O O Hf O O O O Hf O O Hf Hf Hf O O O O O O Hf O Hf O O O O O Hf O Hf Hf O Hf O Hf O O O O O O Hf O Hf O O O O O Hf Hf O O O O W Ho W W O O O O W Ho O O O O O O O O Ho O O O Ho O O O", "tags": "10101111011001011011101010001011110111000010000100101010010000010110110022222221112212211212111112211222112221112121212121212121221122121211121111111111111111111111111111", "positions_angstrom": [[0.506, 2.306, 17.207], [9.276, 6.598, 8.746], [2.142, 10.468, 10.82], [2.996, 5.014, 5.028], [5.985, 1.791, 10.77], [1.581, 6.723, 12.453], [5.492, 4.206, 16.534], [7.192, 1.513, 13.437], [1.563, 6.036, 6.76], [7.314, 5.135, 11.9], [8.652, 1.236, 12.657], [9.256, 2.443, 7.313], [2.486, 1.594, 8.753], [2.804, 2.0, 16.377], [8.118, 1.306, 7.202], [8.457, 1.174, 11.069], [6.511, 3.756, 15.338], [5.619, 5.34, 8.3], [4.355, 9.207, 11.328], [3.109, 9.241, 10.323], [9.267, 10.415, 13.283], [3.418, 9.474, 7.283], [3.496, 2.37, 10.99], [8.483, 7.932, 8.227], [6.297, 9.613, 12.867], [4.455, 5.193, 5.731], [5.246, 6.572, 5.369], [1.819, 4.564, 6.096], [5.924, 8.844, 11.453], [4.248, 5.209, 7.389], [2.298, 1.526, 10.34], [0.666, 3.851, 10.212], [3.939, 4.507, 16.197], [1.014, 2.39, 10.828], [0.328, 7.123, 8.692], [5.241, 4.002, 12.153], [5.885, 0.5, 13.577], [1.751, 5.055, 10.511], [0.644, 3.569, 8.6], [4.739, 2.2, 7.446], [10.146, 8.079, 6.318], [4.772, 8.794, 6.707], [8.84, 5.388, 11.498], [6.522, 4.073, 7.78], [7.016, 1.912, 6.168], [3.622, 9.763, 8.885], [6.17, 6.789, 7.827], [6.745, 9.748, 10.332], [5.922, 2.996, 6.689], [5.887, 7.631, 6.454], [7.116, 0.836, 10.153], [8.675, 8.676, 6.802], [9.724, 5.753, 12.87], [8.685, 10.321, 6.85], [5.713, 0.184, 15.128], [0.257, 4.085, 5.993], [2.465, 3.141, 6.617], [8.878, 6.483, 10.301], [2.119, 8.528, 7.136], [7.323, 1.287, 8.617], [10.026, 3.853, 7.446], [3.101, 0.407, 6.55], [5.366, 3.873, 5.429], [5.659, 5.556, 11.465], [0.922, 7.451, 7.198], [4.896, 2.502, 11.739], [4.005, 6.044, 11.72], [9.201, 5.213, 7.847], [2.549, 6.337, 11.156], [5.539, 5.252, 9.862], [3.167, 1.871, 7.298], [7.318, 8.254, 5.964], [9.828, 2.476, 23.337], [8.473, 9.48, 24.798], [3.223, 5.976, 24.807], [8.473, 5.975, 24.799], [9.841, 5.975, 23.33], [7.172, 4.223, 24.436], [9.841, 9.477, 23.328], [1.634, 5.873, 17.22], [6.743, 1.016, 19.77], [6.812, 3.909, 19.812], [1.926, 7.725, 24.437], [7.178, 7.726, 24.428], [7.166, 6.058, 20.963], [8.415, 0.74, 22.847], [6.023, 2.478, 24.865], [0.346, 2.466, 19.289], [8.396, 7.67, 20.662], [3.165, 4.218, 22.856], [4.374, 5.988, 21.223], [1.918, 0.728, 24.444], [9.336, 2.468, 21.153], [4.323, 9.533, 21.18], [5.903, 9.448, 17.603], [9.683, 7.815, 19.138], [5.625, 9.588, 19.629], [0.771, 2.476, 24.867], [5.694, 4.224, 23.052], [5.437, 2.542, 19.429], [2.874, 4.203, 20.668], [4.589, 5.976, 23.335], [0.445, 4.223, 23.054], [6.033, 5.981, 24.857], [9.633, 0.7, 19.259], [7.17, 9.307, 20.831], [3.177, 7.728, 22.853], [5.693, 0.73, 23.052], [4.577, 2.477, 23.344], [4.714, 1.466, 13.032], [2.874, 0.734, 20.678], [4.33, 0.693, 19.112], [6.034, 9.474, 24.858], [0.782, 0.489, 15.019], [5.704, 7.728, 23.041], [4.527, 7.696, 19.275], [7.172, 0.729, 24.436], [4.292, 2.447, 21.151], [4.588, 9.478, 23.336], [0.412, 9.468, 19.34], [3.214, 2.479, 24.825], [2.981, 7.735, 20.652], [8.416, 4.217, 22.848], [8.492, 4.373, 20.764], [0.782, 5.98, 24.861], [2.008, 7.306, 14.87], [3.222, 9.479, 24.809], [1.908, 5.98, 20.684], [0.445, 0.73, 23.053], [3.164, 0.74, 22.858], [5.682, 5.852, 19.636], [6.996, 7.452, 18.868], [1.92, 4.223, 24.443], [8.465, 2.478, 24.816], [1.814, 9.496, 20.919], [0.456, 7.727, 23.044], [7.671, 8.072, 16.013], [8.428, 7.728, 22.843], [8.4, 0.582, 20.769], [2.009, 4.052, 16.517], [9.657, 9.438, 21.171], [0.781, 9.473, 24.86], [1.687, 2.446, 20.926], [5.491, 2.784, 17.433], [8.222, 2.889, 14.978], [9.374, 9.596, 15.151], [0.666, 6.376, 13.976], [6.348, 7.701, 17.057], [8.437, 1.397, 15.876], [4.328, 4.324, 19.291], [9.68, 4.184, 19.182], [0.199, 9.824, 17.243], [1.384, 0.695, 16.624], [4.596, 0.768, 16.704], [1.797, 3.898, 18.851], [9.186, 4.023, 15.819], [2.827, 9.952, 16.721], [2.495, 7.728, 10.286], [9.251, 2.624, 13.419], [6.158, 7.262, 11.531], [9.669, 6.02, 21.184], [1.131, 4.78, 14.836], [2.751, 7.687, 16.732], [1.665, 0.727, 18.984], [10.032, 7.606, 14.697], [1.838, 7.986, 18.905], [0.512, 6.003, 19.016], [6.072, 5.548, 17.419], [9.697, 4.162, 10.833], [4.874, 7.506, 16.114]]}, "notes_on_the_results": {"known_limit": "Where our DFT code holds a lanthanide's 4f shell in the core, it uses pslibrary's PAW files with an added f projector. That projector was set by agreement with VASP, so a repeat in VASP isn't wholly independent. "}, "run_times": ["melt and quench of 2 cells with the learned potential PET-MAD, 64 runs (170 atoms): 2,266 to 6,085 s each on 4 vCPUs (AMD EPYC, Intel Xeon).", "r²SCAN relaxation in our DFT code, 127 runs (170 atoms): 151 to 2,371 s each on 16 vCPUs (AMD EPYC, Intel Xeon).", "HSE06 single point in our DFT code, 4 runs (170 atoms): 523 to 592 s each on 16 vCPUs (AMD EPYC)."]}